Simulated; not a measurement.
{"material": "amorphous Sc₀.₇Zr₀.₃O₁.₂N₀.₃ on GaN", "family": "amorphous insulators on GaN and silicon carbide", "design": {"channel": "GaN", "host": "Sc", "guest": "Zr", "share": 0.3, "nitrogen": 0.2}, "what": "one cell of amorphous Sc₀.₇Zr₀.₃O₁.₂N₀.₃", "formula": "Sc28Zr12N12O48", "method": "Quenched from the melt with the learned potential PET-MAD, which also gave the vibrations, and relaxed with its cell in r²SCAN (our DFT code). The gap with vibrations is from one snapshot, so its difference from the gap at rest is noisy. A gap is at Γ. It passes over one filled level for every 20 anions, and up to as many empty ones that are spread over fewer than ten atoms. The optical permittivity is from r²SCAN in VASP.", "check_against_measurements": {"summary": "Barriers for holes were compared with 18 photoemission values from three groups, mostly of simple oxides on GaN. A change of insulator within one group's values was 0.63 eV off, against 1.03 eV for predicting no change, but among the metal oxides alone it was hardly better than predicting no change. Barriers for electrons failed the same check (1.6 eV off, no better than no change), and oxynitrides, the interface's own dipole and the other properties are unchecked.", "properties": {"barrier for holes": {"bar": "missed, with an error in a change of 0.63 eV, where 0.5 was allowed and predicting no change gives 1.03", "least_change_taken_as_resolved": "0.65 eV"}}, "failed": {"barrier for electrons": "an error in a change of 1.63 eV, against a bar of 0.50 and 1.60 for predicting no change"}}, "known_limit": "Against 12 measured cases on GaN and SiC, ten of this method's conduction edges were within about 0.8 eV, as often high as low. MgO's was about 3 eV too low, and that of an oxide of Al and Ti 1.5 eV too high. So a change in the barrier for electrons between insulators was no better than predicting none.", "caveats": ["By our own rule, a cell is partly crystallised if its cations' strongest Bragg peak is over half a perfect crystal's. Glassy ones have 0.15 to 0.4 of it, and some lie between.", "The hybrid's gaps of these glasses can miss those of real films by about 2 eV either way. Silica's is 9.9 eV against a measured 8.9 (Afanas'ev and Stesmans, 2000), and MgO's barriers on GaN are 2.3 eV for holes and 0.1 for electrons, against a measured 1.2 and 2.8 (Supardan and colleagues, 2019)."], "quench_ps": 13.8, "partly_crystallised": true, "density_g_cm3": 4.076, "optical_permittivity_zz": 4.662, "gap_ev": {"r2scan": 3.272, "hse06": 4.184, "dielectric_dependent_pbe0": 4.649, "dielectric_dependent_pbe0_with_vibrations": 4.411}, "cations": {"Sc": {"anions_around": 5.607, "median_bond_angstrom": 2.122}, "Zr": {"anions_around": 5.917, "median_bond_angstrom": 2.139}}, "largest_force_left_ev_angstrom": 0.022, "structure_from_learned_potential": {"lattice_angstrom": [[11.058, 0.0, 0.0], [0.0, 11.058, 0.0], [0.0, 0.0, 11.058]], "sites_fractional": [["O", 0.3041, 0.9003, 0.4061], ["Sc", 0.2441, 0.0139, 0.0138], ["Sc", 0.166, 0.8236, 0.2747], ["O", 0.7241, 0.0851, 0.4363], ["Sc", 0.1464, 0.8827, 0.794], ["N", 0.969, 0.8423, 0.7147], ["Zr", 0.4543, 0.0028, 0.7972], ["Sc", 0.8928, 0.6438, 0.7268], ["O", 0.2558, 0.6606, 0.2663], ["Zr", 0.4547, 0.5294, 0.471], ["Sc", 0.2668, 0.2207, 0.805], ["O", 0.2877, 0.903, 0.1557], ["O", 0.51, 0.8242, 0.7832], ["O", 0.7148, 0.1856, 0.034], ["O", 0.3144, 0.8973, 0.8889], ["Sc", 0.8753, 0.6783, 0.4245], ["O", 0.3027, 0.1517, 0.1992], ["O", 0.148, 0.3319, 0.6851], ["Sc", 0.1649, 0.5548, 0.3803], ["O", 0.5295, 0.0427, 0.135], ["O", 0.0823, 0.3026, 0.3583], ["Sc", 0.4483, 0.2041, 0.0844], ["O", 0.3528, 0.4105, 0.7914], ["O", 0.8588, 0.6842, 0.0249], ["O", 0.4688, 0.7107, 0.5334], ["N", 0.1399, 0.0824, 0.8018], ["O", 0.9833, 0.079, 0.5084], ["O", 0.5435, 0.2897, 0.2536], ["O", 0.8861, 0.8593, 0.4319], ["Sc", 0.0264, 0.8979, 0.5445], ["Zr", 0.8735, 0.2538, 0.0904], ["Zr", 0.4828, 0.4622, 0.9355], ["O", 0.3866, 0.1614, 0.6849], ["O", 0.05, 0.5408, 0.7542], ["O", 0.7667, 0.6395, 0.2724], ["O", 0.5438, 0.6104, 0.8422], ["Zr", 0.2923, 0.7628, 0.5492], ["O", 0.46, 0.9558, 0.6082], ["Sc", 0.6536, 0.4523, 0.2265], ["Zr", 0.597, 0.9499, 0.4875], ["O", 0.6229, 0.5138, 0.0533], ["O", 0.5181, 0.558, 0.2944], ["O", 0.6951, 0.873, 0.6152], ["Sc", 0.3239, 0.0467, 0.5363], ["Sc", 0.369, 0.5454, 0.1817], ["O", 0.0825, 0.9195, 0.9717], ["Zr", 0.6777, 0.9937, 0.0257], ["Sc", 0.108, 0.1527, 0.246], ["Sc", 0.7116, 0.2071, 0.8394], ["O", 0.2356, 0.1697, 0.4447], ["Sc", 0.0881, 0.2357, 0.532], ["Zr", 0.4203, 0.969, 0.2652], ["O", 0.3671, 0.605, 0.0057], ["Sc", 0.9389, 0.8454, 0.0655], ["N", 0.848, 0.411, 0.1703], ["N", 0.3667, 0.1315, 0.9353], ["Sc", 0.6871, 0.6623, 0.96], ["Zr", 0.911, 0.3714, 0.3571], ["N", 0.8462, 0.9628, 0.946], ["N", 0.9175, 0.3233, 0.5628], ["O", 0.7221, 0.3832, 0.3993], ["N", 0.5641, 0.4992, 0.6146], ["Sc", 0.5023, 0.3278, 0.6726], ["Sc", 0.9657, 0.3738, 0.748], ["O", 0.0503, 0.1633, 0.0662], ["O", 0.8519, 0.0989, 0.742], ["Sc", 0.8278, 0.1613, 0.576], ["O", 0.4707, 0.093, 0.4068], ["Sc", 0.9164, 0.5916, 0.1742], ["Sc", 0.7439, 0.4478, 0.5917], ["Zr", 0.7979, 0.9109, 0.7669], ["Sc", 0.3934, 0.7309, 0.8767], ["Sc", 0.6724, 0.7853, 0.2231], ["Sc", 0.6054, 0.2374, 0.4135], ["O", 0.907, 0.2663, 0.8979], ["N", 0.5568, 0.8635, 0.3339], ["N", 0.272, 0.5614, 0.5387], ["O", 0.9039, 0.183, 0.2599], ["Sc", 0.8808, 0.0073, 0.3295], ["O", 0.2621, 0.7033, 0.7413], ["N", 0.7952, 0.6257, 0.5744], ["Sc", 0.3525, 0.2694, 0.3424], ["N", 0.9816, 0.5385, 0.3517], ["N", 0.6267, 0.0379, 0.851], ["O", 0.3, 0.4376, 0.3185], ["O", 0.0227, 0.7442, 0.1923], ["Sc", 0.6076, 0.6914, 0.6725], ["O", 0.8182, 0.4692, 0.7617], ["O", 0.7964, 0.9205, 0.1873], ["O", 0.2062, 0.9175, 0.6203], ["O", 0.6201, 0.8066, 0.0491], ["Zr", 0.2231, 0.5141, 0.7071], ["O", 0.5724, 0.3217, 0.8506], ["O", 0.7505, 0.7317, 0.8034], ["Zr", 0.9878, 0.0869, 0.8962], ["O", 0.402, 0.3818, 0.0781], ["O", 0.1202, 0.748, 0.459], ["O", 0.4561, 0.3293, 0.4856], ["O", 0.0595, 0.9854, 0.2776], ["O", 0.6659, 0.2488, 0.628]]}, "structure_after_r2scan": {"lattice_angstrom": [[11.055, -0.2, -0.051], [-0.2, 10.969, -0.107], [-0.051, -0.107, 11.057]], "sites_fractional": [["O", 0.3021, 0.8934, 0.4058], ["Sc", 0.2439, 0.0192, 0.0203], ["Sc", 0.1622, 0.8151, 0.2776], ["O", 0.723, 0.0856, 0.4349], ["Sc", 0.1469, 0.8849, 0.7976], ["N", 0.9665, 0.8519, 0.7199], ["Zr", 0.4507, 0.0074, 0.7964], ["Sc", 0.9006, 0.6489, 0.7273], ["O", 0.2468, 0.6475, 0.2677], ["Zr", 0.4528, 0.532, 0.4669], ["Sc", 0.2682, 0.2233, 0.8069], ["O", 0.2815, 0.8944, 0.1554], ["O", 0.502, 0.826, 0.7815], ["O", 0.7111, 0.1824, 0.0385], ["O", 0.3148, 0.9004, 0.8946], ["Sc", 0.9056, 0.6838, 0.4143], ["O", 0.3048, 0.1451, 0.1924], ["O", 0.1436, 0.3301, 0.6928], ["Sc", 0.1673, 0.5192, 0.3726], ["O", 0.5243, 0.0365, 0.1295], ["O", 0.0924, 0.3224, 0.3661], ["Sc", 0.4588, 0.2048, 0.0836], ["O", 0.3548, 0.4117, 0.7889], ["O", 0.865, 0.6814, 0.0142], ["O", 0.4593, 0.7137, 0.5312], ["N", 0.1424, 0.0803, 0.8103], ["O", 0.9832, 0.0854, 0.5117], ["O", 0.5444, 0.2882, 0.2555], ["O", 0.8809, 0.8655, 0.4354], ["Sc", 0.0236, 0.9064, 0.549], ["Zr", 0.8745, 0.2486, 0.0928], ["Zr", 0.4797, 0.4618, 0.9361], ["O", 0.3817, 0.1641, 0.683], ["O", 0.0534, 0.5437, 0.7625], ["O", 0.7719, 0.6359, 0.2675], ["O", 0.538, 0.6131, 0.8445], ["Zr", 0.2819, 0.7598, 0.5472], ["O", 0.4608, 0.9623, 0.6067], ["Sc", 0.6571, 0.4555, 0.2274], ["Zr", 0.5944, 0.9462, 0.4862], ["O", 0.6243, 0.5159, 0.0532], ["O", 0.5241, 0.5695, 0.2932], ["O", 0.6889, 0.8669, 0.613], ["Sc", 0.3237, 0.0477, 0.5326], ["Sc", 0.3725, 0.5476, 0.1816], ["O", 0.0804, 0.919, 0.9741], ["Zr", 0.6746, 0.9857, 0.028], ["Sc", 0.1114, 0.1535, 0.2546], ["Sc", 0.7106, 0.208, 0.8462], ["O", 0.2292, 0.1634, 0.4338], ["Sc", 0.0898, 0.2424, 0.5333], ["Zr", 0.4182, 0.9639, 0.2614], ["O", 0.3645, 0.6025, 0.007], ["Sc", 0.9365, 0.8474, 0.0675], ["N", 0.8417, 0.4052, 0.1699], ["N", 0.3699, 0.1366, 0.9344], ["Sc", 0.6911, 0.6585, 0.9539], ["Zr", 0.9111, 0.3713, 0.3573], ["N", 0.8436, 0.9629, 0.948], ["N", 0.9188, 0.3266, 0.5627], ["O", 0.7239, 0.3875, 0.3988], ["N", 0.5672, 0.5091, 0.6099], ["Sc", 0.5053, 0.3331, 0.6711], ["Sc", 0.9626, 0.3786, 0.7525], ["O", 0.0538, 0.1618, 0.0701], ["O", 0.8489, 0.1035, 0.7438], ["Sc", 0.8265, 0.163, 0.5775], ["O", 0.4679, 0.0922, 0.4035], ["Sc", 0.9143, 0.5867, 0.1652], ["Sc", 0.7501, 0.4553, 0.5874], ["Zr", 0.7936, 0.9121, 0.7661], ["Sc", 0.3906, 0.7344, 0.884], ["Sc", 0.6663, 0.7724, 0.2236], ["Sc", 0.6089, 0.2382, 0.4183], ["O", 0.9091, 0.269, 0.9044], ["N", 0.5534, 0.8614, 0.3287], ["N", 0.2648, 0.5558, 0.536], ["O", 0.9136, 0.1866, 0.2663], ["Sc", 0.879, 0.0064, 0.3304], ["O", 0.2621, 0.7036, 0.7413], ["N", 0.8337, 0.6187, 0.5633], ["Sc", 0.3626, 0.2612, 0.3395], ["N", 0.9883, 0.5345, 0.3339], ["N", 0.6256, 0.036, 0.8519], ["O", 0.3189, 0.4316, 0.3182], ["O", 0.0088, 0.7487, 0.2014], ["Sc", 0.593, 0.6982, 0.6784], ["O", 0.8169, 0.4732, 0.7618], ["O", 0.791, 0.9185, 0.1863], ["O", 0.2063, 0.9197, 0.6216], ["O", 0.6177, 0.7979, 0.0473], ["Zr", 0.2233, 0.5144, 0.7083], ["O", 0.5737, 0.323, 0.8506], ["O", 0.7468, 0.7303, 0.7953], ["Zr", 0.9897, 0.0867, 0.8999], ["O", 0.4041, 0.3816, 0.0802], ["O", 0.1037, 0.7531, 0.4615], ["O", 0.4584, 0.3286, 0.4867], ["O", 0.0584, 0.9855, 0.279], ["O", 0.664, 0.2526, 0.6207]]}, "run_times": ["r²SCAN and HSE06 on the channel's crystal in our DFT code (4 atoms): 11 s on 16 vCPUs (Intel Xeon).", "melt, quench and vibrations of the glass with PET-MAD, 6 runs (100 atoms): 1,825 to 1,915 s each on 4 vCPUs (AMD EPYC).", "r²SCAN relaxation of the glass in our DFT code, 6 runs (100 atoms): 185 to 1,062 s each on 16 vCPUs (AMD EPYC, Intel Xeon).", "levels of the glass in our DFT code, once with HSE06 and twice with dielectric-dependent PBE0, 6 runs (100 atoms): 205 to 370 s each on 16 vCPUs (AMD EPYC, Intel Xeon).", "melt and quench of the insulator on the channel with PET-MAD, 10 runs (286 atoms): 1,325 to 2,930 s each on 16 vCPUs (AMD EPYC).", "r²SCAN relaxation of the stack in our DFT code, 10 runs (376 atoms): 359 to 1,018 s each on 16 vCPUs (AMD EPYC, Intel Xeon)."]}